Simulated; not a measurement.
{"formula": "LaFeNiSi2", "space_group": "I-4m2", "property": "altermagnetism and spin splitting", "method": {"name": "r²SCAN", "program": "dft", "known_error": "Its classing of a given order agreed with a second analysis for all 137 antiferromagnets in our tests, so it is as sure as the calculated order and structure."}, "notes": ["The remaining notes are on the crystal's structure and ground state.", "r²SCAN puts the magnetic metals Cr, Fe and Co too low in energy beside many of their compounds, so one that has been made can seem unstable, most of all where that element is among its competing phases.", "r²SCAN can give a metal moments that are too large, or that the real one lacks, and can choose the wrong order."], "values": {"is_altermagnet": false, "largest_spin_moment_within_a_sphere_μB": 2.25}, "structure": {"cell": {"a": 4.114, "c": 9.845}, "sites": [["La", "2a", 0, 0, 0], ["Fe", "2c", 0, 0.5, 0.25], ["Ni", "2d", 0, 0.5, 0.75], ["Si", "4e", 0, 0, 0.3641]], "relaxed_in": "r²SCAN", "starting_structure": "a calculated one from the Alexandria database"}, "ground_state": {"method": "r²SCAN", "program": "dft", "energy_above_hull_meV_per_atom": 34, "magnetic_order": "antiferromagnetic"}, "notes_on_the_results": {"notes": ["In the calculated order, spins are opposed in all of the Fe–Fe pairs at 4.11 Å and in half at 5.72 Å. The real crystal's pattern can be another.", "It isn't an altermagnet, since a translation takes one spin's atoms to the other's, which makes the two spins' bands the same at every k-point. None of the orders that were searched is one."]}}